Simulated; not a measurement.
{"formula": "AgBi(CO3)2", "space_group": "C2/c", "property": "phonon spectrum", "method": {"name": "harmonic phonons by finite displacements in r²SCAN", "program": "Our DFT code for the forces and phonopy 4.13 for the interpolation, with our own scripts for the force constants and sums", "known_error": "In our tests of r²SCAN, 11 of 136 crystals with a measured structure had an imaginary mode, and in 7 crystals whose lowest mode was at 20i to 73i cm⁻¹, VASP's lay within 9 cm⁻¹ of it."}, "notes": ["The LO–TO splitting is from Born charges and ε∞ found by perturbation theory in our DFT code with r²SCAN.", "The optical frequencies at Γ are without the shift of the longitudinal modes.", "The zone's boundary is listed only where a wave doubles the cell.", "A negative frequency is an imaginary one.", "Wavevectors q are in the reciprocal axes of the conventional cell.", "The vibrations are calculated without spin–orbit coupling, which can shift them with such heavy atoms.", "The remaining notes are on the crystal's structure and ground state.", "r²SCAN puts Cu's and Ag's filled d levels too high, so such a compound's gap is typically 0.8 to 1.5 eV too narrow, and can close.", "With spin–orbit coupling a gap in r²SCAN is usually too narrow, so it needn't be nearer the real one than the gap without."], "caution": "Some of these results are doubtful; see the notes after them.", "structure": {"cell": {"a": 10.017, "b": 8.238, "c": 7.559, "beta": 122.5}, "sites": [["Ag", "4e", 0, 0.0605, 0.25], ["Bi", "4e", 0, 0.5843, 0.25], ["C", "8f", 0.2393, 0.3708, 0.289], ["O", "8f", 0.0929, 0.3746, 0.1272], ["O", "8f", 0.1514, 0.1951, 0.7188], ["O", "8f", 0.239, 0.0546, 0.5467]], "relaxed_in": "r²SCAN", "starting_structure": "a calculated one from the Alexandria database"}, "values": {"has_imaginary_modes": null, "highest_frequency_cm-1": 1625, "optical_frequencies_at_gamma_cm-1": [23, 44, 48, 50, 51, 66, 79, 85, 89, 96, 99, 99, 115, 116, 129, 132, 133, 134, 149, 159, 165, 169, 169, 182, 186, 188, 202, 216, 233, 252, 280, 294, 302, 655, 659, 659, 665, 758, 759, 760, 768, 808, 812, 812, 815, 1078, 1078, 1082, 1086, 1313, 1336, 1339, 1343, 1506, 1513, 1533, 1545], "highest_longitudinal_frequency_at_gamma_cm-1": 1625, "frequencies_at_zone_boundary_cm-1": {"q = (1/2, 1/2, 0)": [23, 36, 39, 42, 47, 49, 55, 75, 84, 85, 88, 95, 101, 110, 112, 114, 118, 126, 135, 138, 142, 151, 158, 160, 174, 182, 189, 194, 218, 226, 249, 262, 273, 273, 307, 328, 658, 658, 660, 663, 745, 750, 760, 765, 810, 812, 812, 814, 1079, 1080, 1081, 1085, 1330, 1334, 1341, 1345, 1519, 1531, 1542, 1600], "q = (1/2, 1/2, 1/2)": [28, 30, 38, 41, 49, 50, 62, 66, 77, 82, 91, 92, 101, 112, 113, 113, 119, 131, 137, 147, 147, 151, 153, 159, 179, 181, 209, 209, 216, 218, 255, 262, 270, 270, 307, 308, 657, 658, 661, 662, 747, 751, 760, 762, 809, 811, 813, 815, 1078, 1078, 1083, 1084, 1321, 1329, 1346, 1348, 1522, 1528, 1558, 1580], "q = (0, 0, 1/2)": [30, 30, 36, 36, 44, 44, 66, 66, 70, 70, 94, 94, 108, 108, 112, 112, 125, 125, 135, 135, 146, 146, 165, 165, 169, 169, 186, 186, 211, 211, 233, 233, 268, 268, 292, 292, 658, 658, 661, 661, 756, 756, 767, 767, 809, 809, 814, 814, 1079, 1079, 1083, 1083, 1322, 1322, 1371, 1371, 1513, 1513, 1542, 1542], "q = (1, 0, 0)": [32, 32, 41, 44, 45, 64, 65, 73, 78, 83, 90, 96, 100, 106, 115, 120, 132, 136, 137, 149, 155, 165, 169, 174, 176, 187, 218, 226, 237, 257, 258, 258, 264, 290, 310, 313, 658, 659, 660, 662, 747, 747, 749, 749, 807, 811, 814, 816, 1079, 1080, 1081, 1083, 1321, 1326, 1328, 1360, 1520, 1522, 1589, 1611], "q = (1, 0, 1/2)": [38, 38, 41, 41, 60, 60, 77, 77, 85, 85, 94, 94, 96, 96, 113, 113, 131, 131, 146, 146, 147, 147, 163, 163, 190, 190, 216, 216, 247, 247, 255, 255, 286, 286, 317, 317, 659, 659, 660, 660, 745, 745, 751, 751, 808, 808, 816, 816, 1079, 1079, 1082, 1082, 1330, 1330, 1339, 1339, 1523, 1523, 1600, 1600]}, "dispersion_cm-1": {"(ζ, 0, 0)": {"ζ = 0": [0, 0, 0, 23, 44, 48, 50, 51, 66, 79, 85, 89, 96, 99, 105, 116, 116, 129, 132, 134, 140, 149, 159, 165, 169, 169, 182, 188, 202, 216, 224, 233, 280, 294, 302, 317, 655, 659, 659, 665, 758, 760, 761, 768, 808, 812, 812, 815, 1078, 1080, 1082, 1086, 1336, 1339, 1343, 1359, 1506, 1533, 1545, 1595], "ζ = 1/2*": [32, 39, 40, 42, 47, 59, 68, 73, 83, 85, 90, 95, 106, 107, 108, 108, 122, 125, 135, 136, 138, 153, 157, 178, 182, 190, 200, 207, 215, 240, 247, 255, 255, 265, 304, 327, 657, 658, 659, 666, 746, 753, 755, 761, 807, 812, 813, 815, 1079, 1080, 1081, 1086, 1328, 1332, 1334, 1357, 1513, 1529, 1566, 1602], "ζ = 1": [32, 32, 41, 44, 45, 64, 65, 73, 78, 83, 90, 96, 100, 106, 115, 120, 132, 136, 137, 149, 155, 165, 169, 174, 176, 187, 218, 226, 237, 257, 258, 258, 264, 290, 310, 313, 658, 659, 660, 662, 747, 747, 749, 749, 807, 811, 814, 816, 1079, 1080, 1081, 1083, 1321, 1326, 1328, 1360, 1520, 1522, 1589, 1611]}, "(0, ζ, 0)": {"ζ = 0": [0, 0, 0, 25, 44, 48, 50, 51, 66, 79, 85, 93, 96, 99, 99, 115, 116, 131, 132, 133, 134, 149, 159, 169, 169, 182, 186, 186, 202, 216, 227, 252, 280, 294, 298, 302, 655, 659, 659, 665, 758, 759, 760, 768, 812, 812, 813, 815, 1078, 1078, 1082, 1086, 1313, 1336, 1339, 1343, 1506, 1513, 1533, 1593], "ζ = 1/3*": [-13, 30, 31, 37, 45, 50, 56, 60, 74, 79, 94, 96, 100, 102, 104, 111, 118, 119, 131, 140, 151, 154, 156, 172, 172, 187, 195, 202, 209, 224, 229, 253, 278, 293, 294, 303, 655, 658, 659, 664, 754, 756, 758, 765, 810, 812, 814, 814, 1077, 1080, 1082, 1084, 1314, 1331, 1340, 1348, 1511, 1525, 1532, 1597], "ζ = 1/2*": [-10, 37, 38, 43, 44, 51, 63, 65, 79, 81, 95, 98, 101, 103, 110, 114, 116, 119, 132, 147, 153, 155, 158, 173, 176, 190, 203, 212, 226, 229, 238, 255, 275, 291, 292, 304, 656, 658, 660, 664, 751, 752, 756, 761, 809, 812, 813, 815, 1078, 1081, 1081, 1083, 1315, 1330, 1337, 1353, 1511, 1530, 1544, 1601], "ζ = 1": [32, 32, 41, 44, 45, 64, 65, 73, 78, 83, 90, 96, 100, 106, 115, 120, 132, 136, 137, 149, 155, 165, 169, 174, 176, 187, 218, 226, 237, 257, 258, 258, 264, 290, 310, 313, 658, 659, 660, 662, 747, 747, 749, 749, 807, 811, 814, 816, 1079, 1080, 1081, 1083, 1321, 1326, 1328, 1360, 1520, 1522, 1589, 1611]}, "(0, 0, ζ)": {"ζ = 0": [0, 0, 0, 23, 44, 48, 50, 51, 66, 85, 88, 89, 96, 99, 105, 116, 129, 132, 132, 134, 145, 149, 159, 165, 169, 179, 182, 188, 191, 202, 216, 233, 280, 294, 302, 309, 655, 659, 660, 665, 758, 759, 760, 768, 808, 812, 813, 815, 1078, 1080, 1082, 1086, 1336, 1339, 1343, 1396, 1506, 1516, 1533, 1545], "ζ = 1/4": [-5, 26, 26, 45, 47, 49, 55, 58, 65, 83, 91, 93, 99, 104, 105, 113, 123, 128, 137, 138, 142, 148, 158, 168, 174, 178, 178, 190, 196, 209, 224, 225, 270, 273, 298, 316, 656, 659, 659, 664, 756, 757, 763, 769, 808, 811, 813, 814, 1078, 1079, 1082, 1086, 1328, 1332, 1351, 1389, 1504, 1526, 1529, 1546], "ζ = 1/2": [30, 30, 36, 36, 44, 44, 66, 66, 70, 70, 94, 94, 108, 108, 112, 112, 125, 125, 135, 135, 146, 146, 165, 165, 169, 169, 186, 186, 211, 211, 233, 233, 268, 268, 292, 292, 658, 658, 661, 661, 756, 756, 767, 767, 809, 809, 814, 814, 1079, 1079, 1083, 1083, 1322, 1322, 1371, 1371, 1513, 1513, 1542, 1542]}}, "density_of_states": {"bin_width_cm-1": 100, "percent_of_modes": [21, 24, 13, 2, 0, 0, 7, 7, 7, 0, 7, 0, 0, 7, 0, 6, 1], "percent_imaginary": "<0.1"}, "mean_frequency_cm-1": null, "zero_point_energy_meV_per_atom": null, "vibrational_entropy_J_per_K_mol_atoms": null, "isochoric_heat_capacity_J_per_K_mol_atoms": null}, "ground_state": {"method": "r²SCAN", "program": "our DFT code", "energy_above_hull_meV_per_atom": 34, "magnetic_order": "none"}, "notes_on_the_results": {"notes": ["The force constants are from frozen waves at 6 distinct wavevectors, on a superlattice that is at least 12 Å across. One more wave was calculated, where the interpolation was imaginary. One further wave was calculated apart, and the interpolation doesn't use it.", "It isn't settled whether any mode is imaginary. The lowest calculated mode is 5i cm⁻¹ at q = (0, 0, 1/4). That mode's stiffness is within the calculation's noise of zero. It has 57% of its kinetic energy on Bi, 27% on O and 11% on Ag, and moves the atoms mostly along b. O moves furthest.", "The sums over the modes don't count as values, since they need every mode to be real, which is in doubt. With every imaginary mode taken as a real one of the same size, the sums over the zone give a mean frequency of 499 cm⁻¹, a zero-point energy of 92.9 meV per atom, and at 298 K an entropy of 24.4 and a heat capacity of 16.5 J/(K·mol of atoms). The lowest gap in the spectrum runs from 331 to 655 cm⁻¹.", "The dispersion's lines are in the reciprocal axes of the conventional cell, and run from Γ up to the wave that doubles the primitive cell. A point with * is interpolated, which is least sure for the lowest branches, and can make a real mode imaginary. At ζ = 0 the longitudinal modes have their shift for that direction. A mode with * that lies below the lowest calculated one may be the interpolation's own error. Here the interpolation may well make the lowest modes too soft."]}, "run_times": {"this_property": ["Our DFT code, r²SCAN single point, 3 runs (20 atoms): from 17 s (75 k-points) to 23 s (96 k-points) on 4 vCPUs (AMD EPYC), summing to 60 s.", "Our DFT code, r²SCAN single point, 169 runs: from 10 s (20 atoms, 96 k-points) to 1.7 min (100 atoms, 15 k-points) on 16 vCPUs, summing to 92 min.", "Our DFT code, r²SCAN DFPT permittivity and Born charges with their ground state (20 atoms, 36 k-points, further k-points of its own for the field's response): 18 s on 16 vCPUs (AMD EPYC).", "phonopy, phonon spectrum and thermal properties from given force constants (20 atoms): 6 s on 4 vCPUs (AMD EPYC).", "phonopy, phonon density of states from given force constants (20 atoms): 3 s on 4 vCPUs (AMD EPYC).", "phonopy, phonon dispersion from given force constants (20 atoms): 2 s on 4 vCPUs (AMD EPYC).", "Together these used 25 vCPU-hours."]}}